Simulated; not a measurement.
{"series": "cyclo[CCHCH(O)CHCH]* → cyclo[CCCHCH(O)CH]* + H*, on the clean faces of conductors", "what_changes": "the face", "about": "These values are gathered from the members' own records, and the series may have further members that aren't given here. A pair of members is compared in the methods that have both. The methods disagree on it if two put it in opposite orders, each by more than any stated margin, and it's otherwise too close to tell if one is within that margin. Signs are counted likewise. A percentage is null where the mean size is within the margin. Agreement between methods doesn't show that they're right.", "quantities": [{"quantity": "the reaction's energy, in eV", "methods_and_checks": ["Plane-wave PAW DFT. rev-vdW-DF2 made the structures and vibrations, from starts that learned potentials proposed, and r²SCAN+rVV10, optB88-vdW and RPBE are single points on those structures. optB88-vdW is close kin to rev-vdW-DF2, so their agreement shows little, and RPBE has no dispersion, so it binds large fragments too weakly. A star marks what is adsorbed. Each fragment is alone in its cell on a clean face, where a film that grows is crowded and rough. Energies are electronic, with no zero-point energy unless they say so. Against 9 binding energies of H, O and small molecules on Ru, Rh and Ir, derived from measurements, the mean absolute error was 0.33 eV (29% of the mean size) in rev-vdW-DF2, 0.49 (43%) in r²SCAN+rVV10, 0.33 (29%) in optB88-vdW and 0.29 (25%) in RPBE. In rev-vdW-DF2, all of them were too strong. RPBE's error is mostly that of NH₃ and two alkanes, which it binds too weakly or not at all. In rev-vdW-DF2, 7 differences between them of over 0.2 eV (0.61 on average) were 25% off, and 100% had the right sign. So rev-vdW-DF2 missed our pass mark (0.2 eV and 25%, with differences under 50% off and 85% right in sign). Trends between faces are barely tested. No measured case had a halogen, a precursor or a large ligand, or was on Mo or a compound."], "members": [{"member": "Ir(100)", "rev-vdW-DF2": -0.09, "r²SCAN+rVV10": -0.14, "optB88-vdW": -0.04, "RPBE": -0.04}, {"member": "Rh(100)", "rev-vdW-DF2": 0.12, "r²SCAN+rVV10": 0.07, "optB88-vdW": 0.16, "RPBE": 0.18}], "agreement": {"margin": 0.05, "all methods but RPBE": {"on_each_member's_sign": {"agree": 1, "disagree": 0, "too_close_to_tell": 1}, "on_each_pair's_order": {"agree": 1, "disagree": 0}}, "all methods": {"on_each_member's_sign": {"agree": 1, "disagree": 0, "too_close_to_tell": 1}, "on_each_pair's_order": {"agree": 1, "disagree": 0}}, "r²SCAN+rVV10 against rev-vdW-DF2": {"on_each_member's_sign": {"agree": 2, "disagree": 0}, "on_each_pair's_order": {"agree": 1, "disagree": 0}, "mean_difference": -0.05, "mean_absolute_difference_as_percent_of_the_mean_size": 47.6, "mean_absolute_difference_in_changes_between_members_as_percent_of_their_mean_size": 0.0}, "optB88-vdW against rev-vdW-DF2": {"on_each_member's_sign": {"agree": 1, "disagree": 0, "too_close_to_tell": 1}, "on_each_pair's_order": {"agree": 1, "disagree": 0}, "mean_difference": 0.045, "mean_absolute_difference_as_percent_of_the_mean_size": 42.9, "mean_absolute_difference_in_changes_between_members_as_percent_of_their_mean_size": 4.8}, "RPBE against rev-vdW-DF2": {"on_each_member's_sign": {"agree": 1, "disagree": 0, "too_close_to_tell": 1}, "on_each_pair's_order": {"agree": 1, "disagree": 0}, "mean_difference": 0.055, "mean_absolute_difference_as_percent_of_the_mean_size": 52.4, "mean_absolute_difference_in_changes_between_members_as_percent_of_their_mean_size": 4.8}}}, {"quantity": "the barrier, as the rise from the reactants to the highest of them, the top and the products, in eV", "methods_and_checks": ["Plane-wave PAW DFT. rev-vdW-DF2 made the structures and vibrations, from starts that learned potentials proposed, and r²SCAN+rVV10, optB88-vdW and RPBE are single points on those structures. optB88-vdW is close kin to rev-vdW-DF2, so their agreement shows little, and RPBE has no dispersion, so it binds large fragments too weakly. A star marks what is adsorbed. Each fragment is alone in its cell on a clean face, where a film that grows is crowded and rough. Energies are electronic, with no zero-point energy unless they say so. Against 15 barriers of small molecules on Ru, Rh, Ir and NiAl, derived from measurements (three are those of functionals that match molecular beams, one of them RPBE), the mean absolute error was 0.41 eV (46% of the mean size) in rev-vdW-DF2, 0.50 (55%) in r²SCAN+rVV10, 0.35 (39%) in optB88-vdW and 0.16 (18%) in RPBE. On average rev-vdW-DF2 put the 7 from the gas 0.56 eV (77%) too low, the 5 splittings on the surface 0.29 eV (31%) too low and the 3 recombinations 0.28 eV (22%) too high. In rev-vdW-DF2, 29 differences between them of over 0.2 eV (0.87 on average) were 58% off, and 86% had the right sign. So rev-vdW-DF2 missed our pass mark (0.2 eV and 25%, with differences under 50% off and 85% right in sign). RPBE met it. Trends between faces are barely tested. No measured case had a halogen, a precursor or a large ligand, or was on Mo or a silicide."], "members": [{"member": "Ir(100)", "rev-vdW-DF2": 0.49, "r²SCAN+rVV10": 0.48, "optB88-vdW": 0.54, "RPBE": 0.52}, {"member": "Rh(100)", "rev-vdW-DF2": 0.59, "r²SCAN+rVV10": 0.59, "optB88-vdW": 0.64, "RPBE": 0.64}], "agreement": {"margin": 0.05, "all methods but RPBE": {"on_each_member's_sign": {"agree": 2, "disagree": 0}, "on_each_pair's_order": {"agree": 1, "disagree": 0}}, "all methods": {"on_each_member's_sign": {"agree": 2, "disagree": 0}, "on_each_pair's_order": {"agree": 1, "disagree": 0}}, "r²SCAN+rVV10 against rev-vdW-DF2": {"on_each_member's_sign": {"agree": 2, "disagree": 0}, "on_each_pair's_order": {"agree": 1, "disagree": 0}, "mean_difference": -0.005, "mean_absolute_difference_as_percent_of_the_mean_size": 0.9, "mean_absolute_difference_in_changes_between_members_as_percent_of_their_mean_size": 10.0}, "optB88-vdW against rev-vdW-DF2": {"on_each_member's_sign": {"agree": 2, "disagree": 0}, "on_each_pair's_order": {"agree": 1, "disagree": 0}, "mean_difference": 0.05, "mean_absolute_difference_as_percent_of_the_mean_size": 9.3, "mean_absolute_difference_in_changes_between_members_as_percent_of_their_mean_size": 0.0}, "RPBE against rev-vdW-DF2": {"on_each_member's_sign": {"agree": 2, "disagree": 0}, "on_each_pair's_order": {"agree": 1, "disagree": 0}, "mean_difference": 0.04, "mean_absolute_difference_as_percent_of_the_mean_size": 7.4, "mean_absolute_difference_in_changes_between_members_as_percent_of_their_mean_size": 20.0}}}]}